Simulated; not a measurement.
{"formula": "YGa", "space_group": "Cmcm", "property": "Bader charges", "method": {"name": "r²SCAN, with Bader's analysis of the density", "program": "our DFT code", "known_error": "In our tests on over 100 crystals, our DFT code's and VASP's mean charges of an element differed by 0.01 e in the median, and by about 0.3 e at most, in perchlorates, where our DFT code's match a calculation with all the electrons."}, "notes": ["A Bader charge is not an oxidation state: in a salt it's usually smaller, and in an alloy it also counts how the atoms share the space.", "Our own script averages the atoms' charges, and gives any maximum of the density on a bond between two like atoms of a non-metal or metalloid to those atoms.", "Electrons between the atoms, as in an electride, count as an atom's unless the density has a maximum there."], "caution": "The crystal's structure or ground state is in some doubt; see the notes after the results.", "values": {"mean_charges_e": {"Y": 1.57, "Ga": -1.57}, "mean_basin_volumes_Å3": {"Y": 18.0, "Ga": 29.8}}, "structure": {"cell": {"a": 4.32, "b": 10.872, "c": 4.07}, "sites": [["Y", "4c", 0, 0.1394, 0.25], ["Ga", "4c", 0, 0.4261, 0.25]], "relaxed_in": "r²SCAN", "starting_structure": "a measured one from the Crystallography Open Database"}, "ground_state": {"method": "r²SCAN", "program": "our DFT code", "energy_above_hull_meV_per_atom": 0, "magnetic_order": "ferromagnetic"}, "notes_on_the_results": {"notes": ["The remaining notes are on the crystal's structure and ground state.", "DFT often gives a metal weak moments that the real one lacks, so this one's may not be real."]}, "run_times": {"this_property": ["Our DFT code, r²SCAN single point with Bader charges (4 atoms, 2,160 k-points, spin-polarised): 15 s on 16 vCPUs (AMD EPYC)."]}}